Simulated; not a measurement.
{"material": "amorphous Y₃₅Al₂₅Zr₂₃Hf₁₇ oxide", "family": "amorphous high-κ oxides", "design": {"base": "Y", "second": "Zr", "second_percent": 23, "third": "Al", "third_percent": 25, "fourth": "Hf", "fourth_percent": 17, "nitrogen": 0}, "nominal_atomic_percent": {"Al": 9.26, "Hf": 6.3, "O": 62.96, "Y": 12.96, "Zr": 8.52}, "method": "One cell of this glass, which learned potentials quenched from the melt and DFT then relaxed. One cell's values scatter about the glass's. Springs kept the hot anions from pairing. So fast a quench leaves more disorder than a real glass has, and the composition may really crystallise or unmix. VASP then calculated the cells in r²SCAN+rVV10 at one k-point, without spin. A cell counts as relaxed if no force is over 0.15 eV/Å. A learned potential proposes how the ions follow a strain or a field, and directions in which it slides are pinned. That can leave one cell's modulus a fifth too high. The moduli are Voigt's averages, an upper bound. Neighbours are counted within 1.32 times the cation's usual distance to its three nearest anions, and their means are over the cations. The mean bond length averages each kind of bond's median. The formation energy is from the elements' crystals and molecules, whose runs had their own cutoff and k-meshes, with no correction. The electrons' responses are plain r²SCAN's. The spectrum is of independent electrons on a finer mesh, with the empty bands raised by HSE06's shift. Tauc's line is fitted where α is 30,000 to 200,000 per cm, and no gap is given where it ends well below the cells' lowest transitions. The index is at 633 nm, from ε∞ in a finite field, with that spectrum's dispersion.", "check_against_measurements": {"summary": "Against measurements on dense films and bulk glasses of oxides and oxynitrides, this method's mean error, and its root-mean-square error in a change, were: density 1% low and 5% (45 cases); Young's modulus 18% low and 21% (29 cases); index 1% high and 3% (34 cases); dielectric constant κ 3% low and 37% (76 cases); Tauc gap 13% low and 23% (31 cases, and 1 with no value). Over amorphous materials of all sorts, they were 1% high and 2% for 50 bond lengths, and 1% high and 13% for 53 coordination numbers. No formation energy or thermal conductivity was compared.", "properties": {"density": {"bar": "met", "least_change_taken_as_resolved": "12%"}, "Young's modulus": {"bar": "missed, with an error in a change of 21% (23% among films), against a bar of 11% and 64% for predicting no change", "least_change_taken_as_resolved": "26%"}, "refractive index": {"bar": "missed, with an error in a change of 4.1% among films, against a bar of 3.5% and 19% for predicting no change", "least_change_taken_as_resolved": "7%"}, "dielectric constant κ": {"bar": "missed, with an error in a change of 37% (45% among films), against a bar of 15% and 90% for predicting no change", "least_change_taken_as_resolved": "57%"}, "Tauc gap": {"bar": "missed, with an error in a change of 23%, against a bar of 9% and 39% for predicting no change", "least_change_taken_as_resolved": "26%"}, "mean bond length": {"bar": "missed, with an error in a change of 2.7% among films, against a bar of 2% and 22% for predicting no change", "least_change_taken_as_resolved": "4%"}, "mean coordination number": {"bar": "missed, with an error in a change of 13% (15% among films), against a bar of 10% and 69% for predicting no change", "least_change_taken_as_resolved": "17%"}}}, "atoms_in_the_cell": {"Al": 9, "Hf": 6, "O": 63, "Y": 13, "Zr": 9}, "density_g_per_cm3": 5.545, "youngs_modulus_gpa": 114.823, "mean_coordination": 6.0, "mean_bond_length_angstrom": 2.132, "formation_energy_ev_per_atom": -3.64, "static_dielectric_constant": 19.62, "refractive_index": 1.978, "tauc_gap_ev": 5.318, "bulk_modulus_gpa": 113.899, "shear_modulus_gpa": 43.102, "electronic_dielectric_constant": 3.803, "hse06_gap_between_levels_at_gamma_ev": 5.247, "failures": [], "structure_from_the_learned_potential": {"cubic_cell_side_angstrom": 10.887, "positions_angstrom": {"Al": [[1.033, 2.018, 0.402], [8.068, 6.559, 0.306], [1.752, 2.077, 8.169], [7.73, 6.601, 3.144], [4.157, 2.445, 0.305], [2.054, 4.181, 1.88], [0.668, 10.316, 1.245], [9.627, 1.482, 2.225], [1.448, 6.942, 8.005]], "Hf": [[4.154, 8.315, 7.164], [1.003, 9.74, 7.077], [9.93, 4.342, 1.238], [9.92, 6.216, 5.741], [6.948, 1.098, 6.236], [4.282, 5.911, 3.317]], "O": [[3.016, 0.193, 3.84], [10.641, 3.164, 10.498], [8.646, 3.283, 8.366], [10.663, 4.36, 5.14], [1.979, 0.606, 1.419], [2.188, 8.614, 8.49], [0.686, 6.625, 9.633], [5.569, 1.32, 4.761], [0.786, 5.407, 1.5], [7.775, 2.759, 5.287], [1.468, 1.239, 9.736], [6.045, 6.874, 3.695], [5.734, 7.189, 6.253], [8.635, 2.934, 2.031], [10.537, 1.189, 3.783], [4.926, 3.593, 10.099], [10.353, 10.213, 8.655], [9.128, 8.041, 0.326], [5.868, 4.876, 7.774], [0.971, 9.231, 10.803], [8.326, 5.715, 4.559], [7.337, 1.578, 9.974], [2.525, 3.076, 0.54], [8.511, 5.732, 1.864], [7.003, 10.344, 7.793], [0.664, 5.611, 7.092], [2.16, 0.45, 7.564], [3.136, 6.409, 7.528], [6.141, 9.751, 10.689], [4.988, 9.597, 5.768], [2.88, 6.132, 4.676], [1.739, 2.066, 5.511], [5.845, 9.676, 2.95], [5.473, 7.912, 8.629], [5.447, 1.552, 7.487], [4.238, 10.077, 8.319], [3.826, 6.349, 10.17], [2.452, 3.578, 3.508], [8.472, 8.298, 8.7], [8.633, 5.658, 7.308], [8.853, 0.998, 7.117], [5.549, 4.286, 3.866], [4.122, 0.862, 10.339], [10.761, 7.608, 4.637], [6.646, 7.388, 1.156], [9.027, 5.15, 10.457], [2.799, 3.508, 7.915], [10.84, 7.973, 7.453], [10.475, 10.309, 5.885], [3.438, 5.283, 1.671], [3.604, 9.017, 0.182], [0.469, 2.817, 2.001], [10.388, 0.706, 0.747], [0.173, 2.643, 7.742], [0.559, 9.405, 2.693], [8.435, 0.227, 2.548], [2.473, 9.043, 5.923], [7.758, 10.347, 5.245], [4.962, 1.819, 1.75], [8.177, 8.019, 6.111], [8.177, 8.299, 3.286], [6.872, 6.231, 9.857], [3.354, 7.735, 2.523]], "Y": [[2.248, 7.03, 0.626], [9.531, 1.472, 9.241], [4.149, 10.553, 1.981], [10.047, 2.297, 5.76], [7.093, 3.894, 9.564], [7.524, 9.481, 1.472], [6.761, 4.716, 5.63], [10.307, 4.601, 8.695], [9.68, 9.718, 3.969], [1.88, 8.132, 4.038], [1.926, 4.365, 5.685], [3.819, 0.56, 5.906], [6.515, 2.404, 3.155]], "Zr": [[8.79, 9.704, 7.147], [4.085, 4.904, 8.716], [1.676, 1.686, 3.535], [10.337, 8.337, 9.645], [7.165, 7.007, 7.825], [5.313, 7.809, 10.594], [6.471, 8.707, 4.724], [5.904, 0.364, 9.217], [2.731, 10.332, 9.683]]}}, "structure_relaxed_by_dft": {"cubic_cell_side_angstrom": 10.878, "positions_angstrom": {"Al": [[1.021, 2.022, 0.401], [8.062, 6.553, 0.306], [1.748, 2.076, 8.167], [7.724, 6.593, 3.143], [4.144, 2.449, 0.305], [2.051, 4.183, 1.881], [0.664, 10.31, 1.232], [9.608, 1.488, 2.222], [1.455, 6.936, 8.001]], "Hf": [[4.154, 8.308, 7.153], [1.008, 9.733, 7.074], [9.925, 4.343, 1.241], [9.904, 6.242, 5.756], [6.94, 1.073, 6.226], [4.285, 5.912, 3.313]], "O": [[2.994, 0.166, 3.841], [10.627, 3.164, 10.488], [8.629, 3.274, 8.331], [10.64, 4.361, 5.148], [1.967, 0.619, 1.418], [2.188, 8.599, 8.474], [0.693, 6.614, 9.625], [5.554, 1.314, 4.757], [0.783, 5.413, 1.522], [7.776, 2.726, 5.27], [1.456, 1.237, 9.732], [6.044, 6.876, 3.687], [5.734, 7.187, 6.241], [8.623, 2.94, 2.021], [10.526, 1.178, 3.765], [4.934, 3.601, 10.11], [10.36, 10.195, 8.638], [9.124, 8.035, 0.333], [5.867, 4.874, 7.767], [0.978, 9.233, 10.778], [8.322, 5.719, 4.562], [7.34, 1.561, 9.955], [2.511, 3.085, 0.531], [8.501, 5.723, 1.862], [6.99, 10.323, 7.777], [0.663, 5.616, 7.083], [2.155, 0.453, 7.562], [3.135, 6.401, 7.514], [6.137, 9.732, 10.675], [5.002, 9.602, 5.774], [2.878, 6.131, 4.67], [1.726, 2.063, 5.508], [5.844, 9.677, 2.955], [5.461, 7.905, 8.623], [5.443, 1.556, 7.484], [4.231, 10.074, 8.305], [3.807, 6.349, 10.163], [2.449, 3.563, 3.498], [8.47, 8.291, 8.697], [8.627, 5.655, 7.315], [8.841, 0.984, 7.116], [5.543, 4.282, 3.879], [4.118, 0.868, 10.327], [10.761, 7.616, 4.636], [6.641, 7.374, 1.165], [9.019, 5.149, 10.443], [2.791, 3.509, 7.92], [10.829, 7.963, 7.437], [10.48, 10.314, 5.873], [3.435, 5.28, 1.669], [3.6, 9.018, 0.181], [0.456, 2.822, 1.997], [10.37, 0.706, 0.749], [0.168, 2.634, 7.741], [0.565, 9.387, 2.672], [8.404, 0.248, 2.554], [2.489, 9.044, 5.92], [7.767, 10.325, 5.233], [4.941, 1.817, 1.751], [8.195, 7.997, 6.103], [8.177, 8.291, 3.284], [6.863, 6.24, 9.849], [3.373, 7.739, 2.518]], "Y": [[2.233, 7.032, 0.632], [9.528, 1.469, 9.229], [4.141, 10.528, 1.987], [10.039, 2.285, 5.758], [7.097, 3.892, 9.558], [7.516, 9.478, 1.476], [6.782, 4.685, 5.644], [10.294, 4.592, 8.678], [9.682, 9.708, 3.963], [1.888, 8.141, 4.033], [1.918, 4.365, 5.68], [3.805, 0.557, 5.9], [6.513, 2.383, 3.15]], "Zr": [[8.795, 9.694, 7.142], [4.085, 4.903, 8.714], [1.67, 1.676, 3.528], [10.329, 8.323, 9.641], [7.154, 7.01, 7.817], [5.304, 7.793, 10.592], [6.472, 8.699, 4.719], [5.891, 0.359, 9.204], [2.729, 10.329, 9.679]]}}, "run_times": ["melt and quench on the learned potential PET-MAD-S 1.6 (with VASP's single points, to correct its pressure), 6 runs (97 to 100 atoms): 4,415 to 8,133 s each on 4 vCPUs (AMD EPYC).", "r²SCAN+rVV10 relaxation in VASP, 6 runs (97 to 100 atoms): 164 to 523 s each on 16 vCPUs (AMD EPYC, Intel Xeon).", "r²SCAN response to a field in VASP, 4 runs (97 to 100 atoms): 759 to 1,143 s each on 16 vCPUs (AMD EPYC, Intel Xeon).", "r²SCAN+rVV10 force constants in VASP, 4 runs (97 to 100 atoms): 257 to 779 s each on 16 vCPUs (AMD EPYC, Intel Xeon).", "r²SCAN+rVV10 elastic constants in VASP, 6 runs (97 to 100 atoms): 612 to 1,409 s each on 16 vCPUs (AMD EPYC, Intel Xeon).", "HSE06 levels in VASP, 4 runs (97 to 100 atoms): 126 to 262 s each on 16 vCPUs (AMD EPYC, Intel Xeon).", "r²SCAN optical spectrum in VASP, 4 runs (97 to 100 atoms): 377 to 859 s each on 16 vCPUs (AMD EPYC, Intel Xeon)."]}